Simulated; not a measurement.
{"formula": "KMnVS3", "space_group": "Cmcm", "property": "relaxed structure and formation energy", "method": {"name": "r²SCAN", "program": "dft", "known_error": "On compounds other than oxides and halides in our tests, it missed measured formation enthalpies by 0.06 eV per atom and volumes by 1.6% on average. Its competing phases and elements may have used any of our builds. Put on one zero, their energies agreed within 0.13 meV per atom in nine of ten, but about one magnetic run in fifty ended in another state."}, "notes": ["A learned potential took the relaxation's first steps, and DFT finished it. No distortion of lower symmetry was looked for, except any that an order of spins or orbitals brings, so the crystal may be unstable against one.", "The hull is built from a list of measured and predicted phases of these elements, in the same method. Most of those were relaxed by a learned potential and then loosely by DFT, which in a few left the potential's cell as it was.", "In our tests the cohesive energies of 22 transition metals missed by 0.4 eV per atom on average, and a compound carries its elements' errors in proportion.", "A label such as S1 counts that element's sites, in the structure's order.", "Our list of phases has no other structure of this formula, so none was compared.", "Its gap is called direct or indirect in the zone of the magnetic cell, which is twice as large as the crystal's primitive cell and folds its bands.", "r²SCAN can choose the wrong magnetic order, or give one to a crystal that really has none."], "caution": "Some of these results are doubtful; see the notes after them.", "structure": {"cell": {"a": 3.714, "b": 14.333, "c": 9.546}, "sites": [["K", "4c", 0, 0.2529, 0.25], ["Mn", "4c", 0, 0.5308, 0.25], ["V", "4a", 0, 0, 0], ["S", "4c", 0, 0.9348, 0.25], ["S", "8f", 0, 0.3858, 0.5476]], "relaxed_in": "r²SCAN", "before_relaxation": {"source": "a calculated one from the Alexandria database", "space_group": "Cmcm", "cell": {"a": 3.551, "b": 14.78, "c": 9.305}, "sites": [["K", "4c", 0, 0.2504, 0.25], ["Mn", "4c", 0, 0.529, 0.25], ["V", "4a", 0, 0, 0], ["S", "4c", 0, 0.931, 0.25], ["S", "8f", 0, 0.387, 0.5489]]}}, "values": {"formation_energy_eV_per_atom": -1.25, "energy_above_hull_meV_per_atom": 61, "cohesive_energy_eV_per_atom": 4.19, "band_gap_eV": 0.19, "gap_is_direct": true, "least_direct_gap_eV": 0.19, "density_g_per_cm3": 3.15, "volume_Å3_per_atom": 21.17, "magnetic_order": "antiferromagnetic", "kind_of_order_is_decided_in_this_method": true, "net_moment_μB_per_formula_unit": 0.0, "dimensions_of_bonding": 3, "is_polar": false, "nearest_neighbours_Å": {"Mn–S": 2.27, "V–S": 2.52, "K–S": 3.2}, "neighbours": {"K": "8 S (2 at 3.20, 4 at 3.34 and 2 at 3.42 Å)", "Mn": "4 S (2 at 2.27 and 2 at 2.31 Å) and 4 V at 3.06 Å [MnS₄ tetrahedron, angles 107 to 117°]", "V": "6 S (4 at 2.52 and 2 at 2.56 Å) and 4 Mn at 3.06 Å [VS₆ octahedron, angles 85 to 95°]", "S1": "2 Mn at 2.31 Å (107° apart), 2 V at 2.56 Å and 2 K at 3.20 Å", "S2": "1 Mn at 2.27 Å, 2 V at 2.52 Å and 3 K (2 at 3.34 and 1 at 3.42 Å)"}, "shortest_distances_of_other_pairs_Å": {"K–Mn": 3.69, "K–K": 3.71, "Mn–Mn": 3.71, "V–V": 3.71}, "lowest_mixture_of_other_formulas": [{"formula": "K2Mn3S4", "space_group": "P2/c", "share_of_atoms": 0.5, "formation_energy_eV_per_atom": -1.301, "structure_is_from": "the Materials Project"}, {"formula": "V3S4", "space_group": "C2/m", "share_of_atoms": 0.194, "formation_energy_eV_per_atom": -1.304, "structure_is_from": "the Materials Project"}, {"formula": "KV5S8", "space_group": "Cm", "share_of_atoms": 0.194, "formation_energy_eV_per_atom": -1.296, "structure_is_from": "our own calculations"}, {"formula": "K3VS4", "space_group": "Pnma", "share_of_atoms": 0.111, "formation_energy_eV_per_atom": -1.391, "structure_is_from": "the Materials Project"}], "energy_above_that_mixture_meV_per_atom": 61}, "notes_on_the_results": {"notes": ["Through its 4 S, Mn shares edges with 4 V, and corners with 2 Mn (Mn–S–Mn 107°). Through its 6 S, V shares edges with 4 Mn and 2 V, and corners with 2 V (V–S–V 137°). That count leaves out K.", "The formation energy is relative to bcc K, antiferromagnetic δ-Mn (lower in r²SCAN than its usual form), bcc V and orthorhombic S₈.", "In its magnetic order, a distortion strains the crystal by up to 0.7% and shifts atoms by up to 0.04 Å, which is averaged out in the structure that is given. Before that averaging, V has 6 S (2 at 2.49, 2 at 2.54 and 2 at 2.56 Å).", "Calculated moments can open a gap as narrow as this crystal's in one that is really a metal, as r²SCAN's do in TaSe₂, though a real gap may also be wider."]}, "run_times": {"relaxation_and_ground_state": ["The learned potential PET-OMat, first guess at the structure, which DFT may not use (12 atoms): 8 s on 4 vCPUs (AMD EPYC).", "r²SCAN single point (12 atoms, 40 k-points, spin-polarised): 7 s on 4 vCPUs (AMD EPYC).", "r²SCAN single point, 18 runs (spin-polarised): from 10 s (12 atoms, 180 k-points, light settings) to 43 s (24 atoms, 96 k-points, light settings) on 16 vCPUs, summing to 6.8 min.", "r²SCAN relaxation, 6 runs (spin-polarised): from 18 s (12 atoms, 144 k-points, 6 steps) to 64 s (24 atoms, 45 k-points, 7 steps) on 16 vCPUs (Intel Xeon), summing to 4.3 min.", "r²SCAN single point with band energies, 2 runs (24 atoms, 72 k-points, spin-polarised): 39 s (bands at 142 k-points) and 40 s (bands at 14 k-points) on 16 vCPUs.", "Together these used 3.3 vCPU-hours."]}}